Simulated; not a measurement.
{"formula": "C9H18ClN", "space_group": "P2_1", "property": "effective masses", "method": {"name": "r²SCAN+rVV10 without spin–orbit coupling or phonons, as the bare bands' conductivity masses, averaged over each edge's carriers at 300 K", "program": "The DFT code and BoltzTraP2 26.3.1"}, "notes": ["A carrier's mass is the harmonic mean over directions.", "The distance to the next band is the least at one k-point, among the states within 0.1 eV of the edge.", "A density-of-states mass gives the effective density of states at 300 K, and can lie under the conductivity mass where a band isn't parabolic.", "Values are capped at 50 mₑ. A heavier mass is only rough, and the interpolation's noise can make it far too light.", "Coordinates of k are in the reciprocal axes of the conventional cell.", "The remaining notes are on the crystal's structure and ground state.", "In a crystal of molecules, the gap in r²SCAN+rVV10 was typically 35 to 45% narrower than by G₀W₀ in our tests."], "caution": "Some of these results are doubtful; see the notes after them.", "structure": {"cell": {"a": 5.941, "b": 10.21, "c": 7.784, "beta": 96.29}, "sites": [["C", "2a", -0.0009, 0, 0.1195], ["C", "2a", 0.0574, 0.1471, 0.1151], ["C", "2a", 0.191, 0.578, 0.6272], ["C", "2a", 0.159, 0.5275, 0.1939], ["C", "2a", 0.2013, 0.6688, 0.9292], ["C", "2a", 0.1349, 0.9276, 0.4142], ["C", "2a", 0.2145, 0.5281, 0.0075], ["C", "2a", 0.3124, 0.6707, 0.7621], ["C", "2a", 0.4272, 0.4479, -0.0031], ["H", "2a", 0.0021, 0.5785, 0.2133], ["H", "2a", 0.0631, 0.6307, 0.5428], ["H", "2a", 0.1734, 0.3843, 0.7107], ["H", "2a", 0.1195, 0.926, 0.0865], ["H", "2a", 0.1399, 0.1908, 0.2338], ["H", "2a", 0.1542, 0.1695, 0.0078], ["H", "2a", 0.0753, 0.9015, 0.5369], ["H", "2a", 0.1471, 0.4267, 0.24], ["H", "2a", 0.2617, 0.7479, 0.0165], ["H", "2a", 0.3075, 0.5315, 0.5474], ["H", "2a", 0.2158, 0.8434, 0.3607], ["H", "2a", 0.3068, 0.7688, 0.706], ["H", "2a", 0.2513, 0.0101, 0.4335], ["H", "2a", 0.298, 0.5756, 0.2733], ["H", "2a", 0.4022, 0.3483, 0.042], ["H", "2a", 0.4791, 0.44, 0.8671], ["H", "2a", 0.4913, 0.6455, 0.7878], ["H", "2a", 0.4343, 0.9919, 0.9179], ["N", "2a", 0.0659, 0.4671, 0.7052], ["Cl", "2a", 0.3387, 0.2301, 0.6234]], "relaxed_in": "r²SCAN+rVV10", "starting_structure": "a measured one from the Crystallography Open Database"}, "values": {"electron_mass_mₑ": 1.3, "electron_masses_by_direction_mₑ": {"at 4° from [10−1]": 0.88, "along b": 1.2, "at 19° from [101]": 3.0}, "electron_density_of_states_mass_mₑ": 1.4, "effective_density_of_conduction_states_at_300_K_per_cm3": 4.4e+19, "conduction_bottom_at": "Γ", "distance_to_the_next_conduction_band_eV": 0.46, "hole_mass_mₑ": 39, "hole_masses_by_direction_mₑ": {"along b": 18, "at 12° from [10−1]": "over 50", "at 4° from [101]": "over 50"}, "hole_density_of_states_mass_mₑ": 19, "effective_density_of_valence_states_at_300_K_per_cm3": 2.1e+21, "valence_top_at": "zone-boundary point k = (0.5, 0, −0.5)", "distance_to_the_next_valence_band_eV": 0.0}, "ground_state": {"method": "r²SCAN+rVV10", "program": "dft", "energy_above_hull_meV_per_atom": 127, "magnetic_order": "none"}, "notes_on_the_results": {"notes": ["Holes, whose edge lies at the zone-boundary point k = (0.5, 0, −0.5): 17.9 mₑ along b, 91 at 12° from [10−1] and 100 at 4° from [101], with a harmonic mean of 39.1. Their density-of-states mass, with all bands and valleys, is 19.1 mₑ. At the edge's own wavevector, the next band lies 0.08 eV lower. Among the states within 0.1 eV of the edge, that vertical distance falls to zero.", "The remaining notes are on the crystal's structure and ground state.", "Its volume ends 5% smaller than in the measured structure from which it began. The calculation leaves out thermal and zero-point expansion."], "on_the_method": {"known_error": "We have no test on crystals of molecules or on bands as narrow as its holes', whose masses depend strongly on the functional, and whose real carriers often hop as small polarons."}}, "run_times": {"this_property": ["r²SCAN+rVV10 single point with band energies, 6 runs (58 atoms, 24 k-points): from 15 s (bands at 28 k-points) to 68 s (bands at 320 k-points) on 16 vCPUs (AMD EPYC), summing to 4.0 min.", "BoltzTraP2, band interpolation and Boltzmann transport (58 atoms, 8 bands, 544 irreducible k-points): 17 s on 4 vCPUs (AMD EPYC).", "Together these used 66 vCPU-minutes."]}}